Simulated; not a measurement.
{"formula": "Al2O3", "space_group": "R-3c", "property": "point defect", "of": {"defect": "Si on Al's site"}, "method": {"name": "HSE06 supercell at one k-point, with the atoms relaxed from where r²SCAN left them after a search in PBEsol, and corrected for its size, with r²SCAN's changes of energy in a larger supercell of 190 atoms", "program": "VASP 6.6.1, with our DFT code for the band gap and the permittivities, and pydefect 0.10.1 for the correction", "known_error": "Twenty donors' levels were 0.13 eV from measured ones on average, but the eight deeper than 0.1 eV were 0.3 off and the worst 1.2; those tests had no larger supercell and no relaxation in the hybrid."}, "notes": ["Charges from +1 to −1 were calculated, in a supercell of 80 atoms whose images lie 9.5 Å apart. There, at one mean-value k-point, away from Γ, VASP relaxed eleven defect structures with PBEsol, and then, with r²SCAN, the best at each charge that the defect held. A relaxation stops, often at its first step in the second functional, once it is predicted to gain under 4 meV more in the first or 8 meV in the second, and that gain is counted. One that runs out of steps may have up to 50 meV left. The size correction (after Kumagai and Oba) uses a static permittivity of 9.3 to 11.3 by axis.", "Only the nearest neighbours are listed, so longer bonds may be left out.", "The remaining notes are on the crystal's structure and ground state.", "The gap in r²SCAN is typically 20 to 30% too narrow, by our tests."], "caution": "Some of these results are doubtful; see the notes after them.", "values": {"host_band_gap_eV": 8.09, "stable_charges": null, "transition_levels": [{"charges": "+1/-1", "above_valence_band_eV": null, "below_conduction_band_eV": null}]}, "structure": {"cell": {"a": 4.759, "c": 12.995}, "sites": [["Al", "12c", 0, 0, 0.1481], ["O", "18e", 0.3064, 0, 0.25]], "relaxed_in": "r²SCAN", "starting_structure": "a measured one from the Crystallography Open Database"}, "ground_state": {"method": "r²SCAN", "program": "our DFT code", "energy_above_hull_meV_per_atom": 0, "magnetic_order": "none"}, "notes_on_the_results": {"notes": ["VASP then relaxed the perfect cell and four of the defect's structures in HSE06, on the same lattice. The perfect cell's atoms hardly moved. The valence-band top is the perfect cell's highest level, moved by r²SCAN's step from its k-point to the true top, and the gap of 8.1 eV is HSE06's by our DFT code.", "With r²SCAN, VASP also relaxed the states that are stable or nearly so in a larger supercell, of 190 atoms whose images lie 12.7 Å apart, and corrected them likewise. That changed their energies by −0.01 eV at +1, 0.00 eV at 0 and −0.12 eV at −1. HSE06 wasn't run in that cell, and its energies at those charges are given the same changes.", "As the Fermi level rises through the gap, the defect's charge seems to go from +1 to −1. (+1/−1) isn't settled: at a charge of 0, the study in r²SCAN, with self-interaction taken out, traps its electron, and the hybrid binds it less than that study does, and by under 0.6 eV if at all, starting from a structure from that study. Whatever that state's energy, the charges +1 and −1 cross 7.24 eV above the valence-band top and 0.86 eV below the conduction-band bottom, so the donor level is at least that deep. The charge of −1 may not be stable at all, since the state at a charge of 0 may lie lower.", "Counting from the valence-band top, the study from r²SCAN's energies, in the same gap, has (+1/0) at 6.66 eV; (0/−1) unsettled at 8.06 eV. That study's energy at a charge of 0 isn't plain r²SCAN's, whose self-interaction tends to spread a carrier. The trapped electron's energy is taken from its orbital, as calculated in the same structure without that carrier. Not all of that study's levels are settled.", "At a charge of +1, it has 6 O at 1.76 to 1.87 Å, where Al had 6 O at 1.86 to 1.97 Å. At a charge of −1, it has 6 O at 1.97 to 2.30 Å, where Al had 6 O at 1.86 to 1.97 Å, and lies 0.3 Å off the site.", "The defect's own relaxation in HSE06 gained 0.00 eV at +1 and 0.00 eV at −1. With self-interaction taken out, the study in r²SCAN traps an electron 1.44 eV from the conduction-band bottom, at a charge of 0. Methods can differ by half an eV or more on such a carrier, even on one structure.", "These further numbers aren't settled. A state at a charge of 0 isn't counted, since a carrier is bound less than in r²SCAN with its self-interaction taken out. If it is counted, then by HSE06's own states, at +1, 0 and −1, the metastable (+1/0) lies 0.45 eV below the conduction-band bottom.", "HSE06 often makes so wide a gap too narrow, by a few tenths of an eV or, in the widest, by over 2 eV, so levels may lie further from one edge or both than is given, and one just inside the true gap may be missed."]}, "run_times": {"this_property": ["Our DFT code, r²SCAN single point (10 atoms, 100 k-points): 6 s on 4 vCPUs (Intel Xeon).", "Our DFT code, HSE06 single point with band energies (10 atoms, 4×4×4 k-mesh, bands at 1 k-point): 9 s on 16 vCPUs (AMD EPYC).", "Our DFT code, r²SCAN single point with band energies (10 atoms, 6×6×6 k-mesh, bands at 4 k-points): 5 s on 4 vCPUs (Intel Xeon).", "Our DFT code, r²SCAN DFPT Γ-point phonons, permittivity and Born charges with their ground state (10 atoms, 100 k-points, 100-point k-mesh for the density and further k-points of its own for the field's response): 9 s on 16 vCPUs (AMD EPYC).", "pydefect, finite-size charge corrections, 21 runs: 2 to 4 s each on 4 vCPUs, summing to 48 s.", "Its runs, timed or not, include those on the perfect crystal, and the semilocal search for the defect's structures."]}}